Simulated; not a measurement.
{"formula": "Hf2CrB2", "space_group": "P4/mbm", "property": "magnetocrystalline anisotropy and orbital moments", "method": {"name": "r²SCAN with spin–orbit coupling, in the projected form, by second variation, summed by tetrahedra, without the spins' canting", "program": "dft", "known_error": "On 20 ferromagnetic metals in our tests, given their measured structures and orders, it had the measured easy direction for 16 and the anisotropy constant within a factor of two for 10, but another order can reverse its sign. r²SCAN has no unique form for spins that can tilt. On 60 random magnets with small cells, in the DFT code but with smearing, older PAW data and coarser k-meshes, the spin–orbit part in its multicollinear form, which we trust less, differed from the projected form's by a median of 21%, and had the other sign for 6."}, "notes": ["The anisotropy is for 0 K, and includes the dipolar energy. We haven't tested the orbital moments against measurements.", "The remaining notes are on the crystal's structure and ground state.", "r²SCAN puts the magnetic metals Cr, Fe and Co too low in energy beside many of their compounds, so one that has been made can seem unstable, most of all where that element is among its competing phases.", "r²SCAN can give a metal moments that are too large, or that the real one lacks, and can choose the wrong order."], "caution": "Some of these results are doubtful; see the notes after them.", "values": {"anisotropy_constant_MJ_per_m3": 0.11, "anisotropy_energy_meV_per_magnetic_atom": 0.045, "easy_axis": "c", "direction_is_clear_of_the_k_point_error": true, "orbital_moments_μB": {"spins along c": {"Cr": -0.057}, "spins along [110]": {"Cr": -0.07}}}, "structure": {"cell": {"a": 6.138, "c": 3.384}, "sites": [["Hf", "4g", 0.1813, 0.6813, 0], ["Cr", "2b", 0, 0, 0.5], ["B", "4h", 0.3929, 0.8929, 0.5]], "relaxed_in": "r²SCAN", "starting_structure": "a calculated one from the Alexandria database"}, "ground_state": {"method": "r²SCAN", "program": "dft", "energy_above_hull_meV_per_atom": 49, "magnetic_order": "antiferromagnetic"}, "notes_on_the_results": {"notes": ["In the calculated order, spins are opposed in all of the Cr–Cr pairs at 3.38 Å and in all at 4.34 Å. The real crystal's pattern can be another.", "Spin–orbit coupling is added to the collinear state by second variation. In r²SCAN the spin moments within atomic spheres are Cr ±1.85 μB.", "The easy axis is c. Spins at right angles to it, along [110], cost 0.045 meV per magnetic atom more, so K = 0.113 MJ/m³, to within about 0.041 from the k-points and how they are summed.", "In meV per magnetic atom, the energy along [110] less that along c is made of +0.059 from spin–orbit coupling in second variation with smearing, −0.005 from removing the smearing and −0.009 from the dipolar fields between the atoms (without a sample's shape). Half the change in each element's spin–orbit energy is Hf +0.179, Cr −0.118, B +0.001. That splits what two elements cause together equally between them, and would add up to the first part if second order were exact.", "Orbital moments are means over a site's atoms, projected on orthogonalised (Löwdin) atomic orbitals, in second variation, and positive where parallel to the atom's spin.", "The elements' parts nearly cancel, so second variation may be far off a self-consistent result.", "The dipolar part is summed over the spin density of the run without spin–orbit coupling. It leaves out each atom's field on itself, taking an atom to be all the points that lie nearest to it. With touching spheres as the atoms, it would be −0.006 meV per magnetic atom, in place of −0.009.", "In its projected form, r²SCAN sees the spin density only along the direction that is being tested, so a tilt of the spins away from that direction has no exchange field. Symmetry lets the spins cant when they lie along some of these directions. The projected form leaves out the energy of that canting, which can exceed the whole anisotropy, and reverse its sign.", "The finest k-mesh has 1,728 points. The directions' energies are summed on it by tetrahedra, which have no smearing but converge more slowly with the k-mesh. The density, the spin and orbital moments and the elements' shares have a Gaussian smearing of 0.1 eV. The PAW data and the cutoff, of 528 eV, are the defaults of the DFT code."]}, "run_times": {"this_property": ["r²SCAN single point (20 atoms, 216 k-points, spin-polarised): 80 s on 8 vCPUs (Intel Xeon).", "NumPy and SciPy, dipolar sum over the spin density: 17 s on 8 vCPUs (Intel Xeon).", "r²SCAN single point with force-theorem magnetic anisotropy, continued from the converged state (20 atoms, 216 k-points, 1,728-point k-mesh for the non-self-consistent bands, spin-polarised): 26 min on 8 vCPUs (Intel Xeon).", "Together these used 3.7 vCPU-hours."]}}